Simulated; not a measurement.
{"formula": "Ba2Au3GaAl4", "space_group": "P-4m2", "property": "orbital make-up of the electronic states", "method": {"name": "r²SCAN, with Löwdin's projections of the states", "program": "our DFT code", "known_error": "In our tests on 61 crystals, our DFT code and VASP agreed within 0.05 eV on a centre and 1 point on a share nine times in ten, but another choice of orbitals often changes a share by 10 to 60% of itself, and typically moves a centre by 0.1 eV, or by 0.3 for an early metal's d and 0.7 for a metal's p."}, "notes": ["Our DFT code projects the states on free atoms' orbitals, made orthogonal by Löwdin's method, and our own script averages over energy, so counts and shares are approximate.", "A shell's centre is the mean energy of the middle 80% of its filled states, over all its element's atoms, and its marks are the means around their 10% and 90% points. Its count includes its share of the bonds, so a formally empty shell has one too.", "Energies are from the Fermi level, and states are counted down to −12 eV, or −17 for Ba 5p, Ga 4s, Ga 4p and Al 3p. A shell may have gaps between its marks, so its centre is a mean and needn't be a level. Weight in a distant band can pull a mark far out, and the centre too.", "Densities of states are of both spins, and are converged to about 5%, except beside narrow peaks and in dips. Those at the Fermi level are averaged over about 0.1 eV, so beside a steep edge they take in its tail.", "The rest of the states lies in shells that aren't named, such as most elements' outer s, or in no orbital, as between the atoms. Most metals' empty p shells aren't projected on, so their neighbours' counts and shares take in part of that weight.", "The empty d shell of Ba is projected on for the shares, and not for the counts.", "The d shell of Ba is wide enough to take in part of the neighbours' states, so its weight at the Fermi level can be too high.", "These states are calculated without spin–orbit coupling, which would split Au 5d and Ba 5p."], "values": {"filled_shells": {"Ba 5p": {"electrons_per_atom": 5.9, "centre_eV": -13.26, "lower_mark_eV": -13.4, "upper_mark_eV": -11.9}, "Au 5d": {"electrons_per_atom": 9.6, "centre_eV": -5.13, "lower_mark_eV": -6.0, "upper_mark_eV": -4.1}, "Ga 4s": {"electrons_per_atom": 1.2, "centre_eV": -6.21, "lower_mark_eV": -8.6, "upper_mark_eV": -2.2}, "Ga 4p": {"electrons_per_atom": 2.5, "centre_eV": -2.91, "lower_mark_eV": -7.3, "upper_mark_eV": -0.6}, "Al 3p": {"electrons_per_atom": 2.4, "centre_eV": -2.82, "lower_mark_eV": -7.6, "upper_mark_eV": -0.3}}, "states_at_the_fermi_level_per_eV_per_atom": 0.53, "mean_states_per_eV_per_atom_in_ranges_from_the_fermi_level": {"−1.5 to 0 eV": 0.47, "−0.3 to 0 eV": 0.56, "0 to 0.3 eV": 0.44, "0 to 1.5 eV": 0.35}, "shares_at_the_fermi_level_percent": {"Al 3p": 47, "Ba 5d": 27, "Ga 4p": 6, "Au 5d": 5, "Ga 4s": 1, "the rest": 14}, "states_at_the_fermi_level_per_eV_per_atom_of_its_element": {"Ba 5d": 0.71, "Au 5d": 0.093, "Ga 4s": 0.054, "Ga 4p": 0.32, "Al 3p": 0.62}}, "structure": {"cell": {"a": 4.578, "c": 10.811}, "sites": [["Ba", "2g", 0, 0.5, 0.2477], ["Au", "1a", 0, 0, 0], ["Au", "2g", 0, 0.5, 0.6227], ["Ga", "1b", 0.5, 0.5, 0], ["Al", "1c", 0.5, 0.5, 0.5], ["Al", "1d", 0, 0, 0.5], ["Al", "2g", 0, 0.5, 0.8707]], "relaxed_in": "r²SCAN", "starting_structure": "a calculated one from the Alexandria database"}, "ground_state": {"method": "r²SCAN", "program": "our DFT code", "energy_above_hull_meV_per_atom": 33, "magnetic_order": "none"}, "notes_on_the_results": {"notes": ["Within 1.5 eV of the Fermi level the density of states, per eV and atom and averaged over about 0.1 eV, is highest (0.66) at −0.50 eV. It stays above half of that from −1.78 to +0.93 eV, which reaches beyond those 1.5 eV. Within 1.5 eV of the Fermi level it is lowest (0.24) at the upper end of that range."]}, "run_times": {"this_property": ["Our DFT code, r²SCAN single point with density of states, 2 runs (10 atoms, 256 k-points, 1,176-point k-mesh for the density of states): 28 to 30 s each on 16 vCPUs (AMD EPYC).", "Of these, the runs added for the analysis of the shells (methods run: r²SCAN) used 7.5 vCPU-minutes.", "Of these, the runs added for the analysis of the Fermi level (methods run: r²SCAN) used 8.0 vCPU-minutes.", "A calculation may also rest on runs that weren't added for it."]}}